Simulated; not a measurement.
{"formula": "Y3PN5", "space_group": "I4/mcm", "property": "orbital make-up of the electronic states", "method": {"name": "r²SCAN, with Löwdin's projections of the states", "program": "our DFT code", "known_error": "In our tests on 61 crystals, our DFT code and VASP agreed within 0.05 eV on a centre and 1 point on a share nine times in ten, but another choice of orbitals often changes a share by 10 to 60% of itself, and typically moves a centre by 0.1 eV, or by 0.3 for an early metal's d and 0.7 for a metal's p."}, "notes": ["Our DFT code projects the states on free atoms' orbitals, made orthogonal by Löwdin's method, and our own script averages over energy, so counts and shares are approximate.", "A shell's centre is the mean energy of the middle 80% of its filled states, over all its element's atoms, and its marks are the means around their 10% and 90% points. Its count includes its share of the bonds, so a formally empty shell has one too.", "What a shell has below the lowest energy that is counted, as in the 2s bands of N, O and F, is left out, so its count can be short.", "Energies are from the Fermi level, and states are counted down to −12 eV. A shell may have gaps between its marks, so its centre is a mean and needn't be a level. Weight in a distant band can pull a mark far out, and the centre too.", "Densities of states are of both spins, and are converged to about 5%, except beside narrow peaks and in dips. Those at the Fermi level are averaged over about 0.1 eV, so beside a steep edge they take in its tail.", "The rest of the states lies in shells that aren't named, such as most elements' outer s, or in no orbital, as between the atoms. Most metals' empty p shells aren't projected on, so their neighbours' counts and shares take in part of that weight.", "The d shell of Y is wide enough to take in part of the neighbours' states, so its weight in the filled states and at the Fermi level can be too high."], "caution": "The crystal's structure or ground state is in some doubt; see the notes after the results.", "structure": {"cell": {"a": 6.454, "c": 10.536}, "sites": [["Y", "4a", 0, 0, 0.25], ["Y", "8h", 0.1796, 0.6796, 0], ["P", "4b", 0, 0.5, 0.25], ["N", "4c", 0, 0, 0], ["N", "16l", 0.1389, 0.6389, 0.348]], "relaxed_in": "r²SCAN", "starting_structure": "a calculated one from the Alexandria database"}, "values": {"filled_shells": {"Y 4d": {"electrons_per_atom": 1.4, "centre_eV": -2.84, "lower_mark_eV": -5.7, "upper_mark_eV": -0.8}, "P 3p": {"electrons_per_atom": 1.1, "centre_eV": -5.32, "lower_mark_eV": -5.8, "upper_mark_eV": -4.2}, "N 2p": {"electrons_per_atom": 4.2, "centre_eV": -2.64, "lower_mark_eV": -5.7, "upper_mark_eV": -0.5}}, "states_at_the_fermi_level_per_eV_per_atom": 0.41, "mean_states_per_eV_per_atom_in_ranges_from_the_fermi_level": {"−1.5 to 0 eV": 0.54, "−0.3 to 0 eV": 0.47, "0 to 0.3 eV": 0.3, "0 to 1.5 eV": 0.074}, "shares_at_the_fermi_level_percent": {"N 2p": 87, "Y 4d": 9, "the rest": 4}, "states_at_the_fermi_level_per_eV_per_atom_of_its_element": {"Y 4d": 0.11, "P 3p": 0.012, "N 2p": 0.64}}, "ground_state": {"method": "r²SCAN", "program": "our DFT code", "energy_above_hull_meV_per_atom": 139, "magnetic_order": "ferromagnetic"}, "notes_on_the_results": {"notes": ["Within 1.5 eV of the Fermi level the density of states, per eV and atom and averaged over about 0.1 eV, is highest (0.68) at −0.50 eV. Within 1.5 eV of the Fermi level it is lowest (0.000) at the upper end of that range.", "The remaining notes are on the crystal's structure and ground state.", "DFT often gives a metal weak moments that the real one lacks, so this one's may not be real."]}, "run_times": {"this_property": ["Our DFT code, r²SCAN single point with density of states (18 atoms, 7×7×7 k-mesh, 13×13×13 k-mesh for the density of states, spin-polarised): 42 s on 16 vCPUs (AMD EPYC)."]}}